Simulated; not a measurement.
{"formula": "Li3Mn2Cl8", "space_group": "C2/m", "property": "magnetic ground state among collinear orders", "method": {"name": "r²SCAN+U (U = 1.7 eV on Mn)", "program": "dft", "known_error": "On oxides and halides with a U in our tests, it told rightly whether a magnet has a net moment or is an antiferromagnet in 158 of 184, missed measured ordered moments by 0.3 μB on average, and gave an order to 10 of 11 that really have none. Its competing phases and elements may have used any of our builds. Put on one zero, their energies agreed within 0.13 meV per atom in nine of ten, but about one magnetic run in fifty ended in another state."}, "notes": ["The moments are spins alone, and a site's is that within a sphere whose radius is about 0.4 of its atom's shortest bond.", "A label such as Cl2 counts that element's sites, in the structure's order.", "The polarisation is averaged over about 0.1 eV."], "caution": "Some of these results are doubtful; see the notes after them.", "values": {"magnetic_order": "ferromagnetic", "kind_of_order_is_decided_in_this_method": true, "net_moment_μB_per_formula_unit": 9.0, "magnetisation_T": 0.39, "site_moments_μB": {"Mn": 4.15, "Cl2": -0.04}, "spin_polarisation_at_fermi_level_percent": 100, "whole_band_gap_of_the_insulating_spin_eV": 4.32, "list_of_orders": [{"order": "parallel spins", "energy_meV_per_magnetic_atom": 0}, {"order": "spins opposed in half of the Mn–Mn pairs at 3.67 Å, half at 6.13 Å, half at 6.24 Å and none at 7.17 Å", "energy_meV_per_magnetic_atom": 7.7}, {"order": "spins opposed in none of the Mn–Mn pairs at 3.67 Å, none at 6.13 Å, all at 6.24 Å and 1/3 at 7.17 Å", "energy_meV_per_magnetic_atom": 8.2}, {"order": "spins opposed in half of the Mn–Mn pairs at 3.67 Å, half at 6.13 Å, half at 6.24 Å and 1/3 at 7.17 Å", "energy_meV_per_magnetic_atom": 9.0}, {"order": "spins opposed in all of the Mn–Mn pairs at 3.67 Å, all at 6.13 Å, all at 6.24 Å and none at 7.17 Å", "energy_meV_per_magnetic_atom": 9.2}]}, "structure": {"cell": {"a": 12.306, "b": 7.345, "c": 6.242, "beta": 106.62}, "sites": [["Li", "2a", 0, 0, 0], ["Li", "4h", 0, 0.2567, 0.5], ["Mn", "4i", 0.2521, 0, 0.5078], ["Cl", "4i", 0.1228, 0, 0.7295], ["Cl", "4i", 0.3748, 0, 0.2824], ["Cl", "8j", 0.1312, 0.2424, 0.2606]], "relaxed_in": "r²SCAN+U (U = 1.7 eV on Mn)", "starting_structure": "a calculated one from the Alexandria database"}, "ground_state": {"method": "r²SCAN+U", "program": "dft", "energy_above_hull_meV_per_atom": 43}, "notes_on_the_results": {"notes": ["By their coarse meshes of k-points, the list's energies can be several meV off.", "This is the lowest state found from 15 collinear starts. The list's distances and energies, per Mn, are from rougher runs with fewer k-points, on the structure relaxed from parallel spins. With the full k-points, and relaxed only where that promised a gain, the best other state (spins opposed in none of the pairs at 3.67 Å, none at 6.13 Å, all at 6.24 Å and 1/3 at 7.17 Å) lies 7.5 meV per Mn higher. The list leaves out further states, from +10.3 up.", "The electrons with a U may settle in several states, and this is the lowest that a search found in this cell.", "It is a half-metal, with its gap in the minority spin.", "The crystal comes out as a metal with its U, which suits insulators: a U favours moments, and an order of charges or orbitals that would open a gap can be missed."]}}